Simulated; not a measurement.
{"formula": "C8H12NNaO10", "space_group": "P-1", "property": "Bader charges", "method": {"name": "r²SCAN+rVV10, with Bader's analysis of the density", "program": "our DFT code", "known_error": "In our tests on over 100 crystals, our DFT code's and VASP's mean charges of an element differed by 0.01 e in the median, and by about 0.3 e at most, in perchlorates, where our DFT code's match a calculation with all the electrons."}, "notes": ["Sites are numbered by element in the order of the structure's list, and are given only where an element's atoms differ by 0.05 e or more.", "A Bader charge is not an oxidation state: in a salt it's usually smaller, and in an alloy it also counts how the atoms share the space.", "Our own script averages the atoms' charges, and gives any maximum of the density on a bond between two like atoms of a non-metal or metalloid to those atoms.", "The remaining notes are on the crystal's structure and ground state.", "The gap in r²SCAN+rVV10 is typically 20 to 30% too narrow, by our tests."], "values": {"mean_charges_e": {"Na": 0.9, "C": 0.47, "O": -1.11, "N": 0.36, "H": 0.5}, "charges_of_unlike_sites_e": {"C1": 1.71, "C2": -0.02, "C3": 0.02, "C4": 0.01, "C5": 0.01, "C6": 0.0, "C7": 0.24, "C8": 1.83, "O1": -1.23, "O2": -1.27, "O3": -1.27, "O4": -1.24, "O5": -1.28, "O6": -1.23, "O7": -0.47, "O8": -1.27, "O9": -0.51, "O10": -1.28, "H1": 0.65, "H2": 0.66, "H3": 0.63, "H4": 0.12, "H5": 0.62, "H6": 0.09, "H7": 0.65, "H8": 0.13, "H9": 0.61, "H10": 0.61, "H11": 0.62, "H12": 0.62}, "mean_basin_volumes_Å3": {"Na": 8.3, "C": 8.6, "O": 17.8, "N": 7.4, "H": 2.8}}, "structure": {"cell": {"a": 6.751, "b": 7.431, "c": 12.684, "alpha": 77.03, "beta": 82.96, "gamma": 74.89}, "sites": [["Na", "2i", 0.2466, 0.0151, 0.4901], ["C", "2i", 0.1373, 0.8833, 0.7859], ["C", "2i", 0.1596, 0.6997, 0.9776], ["C", "2i", 0.2015, 0.7023, 0.8666], ["C", "2i", 0.2083, 0.5312, 0.0536], ["C", "2i", 0.2877, 0.3608, 0.0195], ["C", "2i", 0.2995, 0.5336, 0.8309], ["C", "2i", 0.3321, 0.3657, 0.9092], ["C", "2i", 0.3617, 0.5305, 0.7126], ["O", "2i", -0.0002, 0.0143, 0.8285], ["O", "2i", 0.0716, 0.7806, 0.4929], ["O", "2i", 0.0865, 0.6584, 0.3032], ["O", "2i", 0.2047, 0.9056, 0.6914], ["O", "2i", 0.2426, 0.4878, 0.659], ["O", "2i", 0.2822, 0.1529, 0.2977], ["O", "2i", 0.355, 0.046, 0.9285], ["O", "2i", 0.4382, 0.2182, 0.5246], ["O", "2i", 0.4691, 0.8196, 0.2066], ["O", "2i", 0.4687, 0.4322, 0.3228], ["N", "2i", 0.4116, 0.1845, 0.8751], ["H", "2i", 0.018, 0.4155, 0.6891], ["H", "2i", 0.0355, 0.863, 0.2265], ["H", "2i", 0.0802, 0.7308, 0.4271], ["H", "2i", 0.0873, 0.8318, 1.0039], ["H", "2i", 0.133, 0.6735, 0.5481], ["H", "2i", 0.1774, 0.5314, 0.1393], ["H", "2i", 0.2246, 0.5735, 0.3029], ["H", "2i", 0.3171, 0.226, 0.0765], ["H", "2i", 0.3605, 0.0493, 0.2637], ["H", "2i", 0.375, 0.2345, 0.2952], ["H", "2i", 0.3835, 0.2951, 0.579], ["H", "2i", 0.4494, 0.3118, 0.4575]], "relaxed_in": "r²SCAN+rVV10", "starting_structure": "a measured one from the Crystallography Open Database"}, "ground_state": {"method": "r²SCAN+rVV10", "program": "our DFT code", "energy_above_hull_meV_per_atom": 221, "magnetic_order": "none"}, "notes_on_the_results": {"notes": ["The remaining notes are on the crystal's structure and ground state.", "Its volume ends 5% smaller than in the measured structure from which it began. The calculation leaves out thermal and zero-point expansion."]}, "run_times": {"this_property": ["Our DFT code, r²SCAN+rVV10 single point with Bader charges (64 atoms, 80 k-points): 45 s on 16 vCPUs (AMD EPYC)."]}}